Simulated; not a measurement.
{"formula": "Ag3ZnGa12", "space_group": "P4/mmm", "property": "Bader charges", "method": {"name": "r²SCAN, with Bader's analysis of the density", "program": "our DFT code", "known_error": "In our tests on over 100 crystals, our DFT code's and VASP's mean charges of an element differed by 0.01 e in the median, and by about 0.3 e at most, in perchlorates, where our DFT code's match a calculation with all the electrons."}, "notes": ["Sites are numbered by element in the order of the structure's list, and are given only where an element's atoms differ by 0.05 e or more.", "A Bader charge is not an oxidation state: in a salt it's usually smaller, and in an alloy it also counts how the atoms share the space.", "Our own script averages the atoms' charges, and gives any maximum of the density on a bond between two like atoms of a non-metal or metalloid to those atoms.", "Electrons between the atoms, as in an electride, count as an atom's unless the density has a maximum there."], "values": {"mean_charges_e": {"Ag": -0.19, "Zn": 0.12, "Ga": 0.04}, "charges_of_unlike_sites_e": {"Ga1": 0.07, "Ga2": -0.02, "Ga3": 0.05, "Ga4": 0.05, "Ga5": 0.02}, "mean_basin_volumes_Å3": {"Ag": 18.7, "Zn": 15.4, "Ga": 17.3}}, "structure": {"cell": {"a": 4.126, "c": 16.389}, "sites": [["Ag", "1a", 0, 0, 0], ["Ag", "2g", 0, 0, 0.2546], ["Zn", "1b", 0, 0, 0.5], ["Ga", "1c", 0.5, 0.5, 0], ["Ga", "1d", 0.5, 0.5, 0.5], ["Ga", "2h", 0.5, 0.5, 0.2499], ["Ga", "4i", 0, 0.5, 0.1265], ["Ga", "4i", 0, 0.5, 0.3775]], "relaxed_in": "r²SCAN", "starting_structure": "a calculated one from the Alexandria database"}, "ground_state": {"method": "r²SCAN", "program": "our DFT code", "energy_above_hull_meV_per_atom": 149, "magnetic_order": "none"}, "run_times": {"this_property": ["Our DFT code, r²SCAN single point with Bader charges (16 atoms, 768 k-points): 38 s on 16 vCPUs (Intel Xeon)."]}}